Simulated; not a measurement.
{"formula": "Ta4Rh5In", "space_group": "P4/mmm", "property": "Bader charges", "method": {"name": "r²SCAN, with Bader's analysis of the density", "program": "our DFT code", "known_error": "In our tests on over 100 crystals, our DFT code's and VASP's mean charges of an element differed by 0.01 e in the median, and by about 0.3 e at most, in perchlorates, where our DFT code's match a calculation with all the electrons."}, "notes": ["Sites are numbered by element in the order of the structure's list, and are given only where an element's atoms differ by 0.05 e or more.", "A Bader charge is not an oxidation state: in a salt it's usually smaller, and in an alloy it also counts how the atoms share the space.", "Our own script averages the atoms' charges, and gives any maximum of the density on a bond between two like atoms of a non-metal or metalloid to those atoms.", "Electrons between the atoms, as in an electride, count as an atom's unless the density has a maximum there.", "The values leave out spin–orbit coupling."], "values": {"mean_charges_e": {"Ta": 1.14, "Rh": -1.01, "In": 0.53}, "charges_of_unlike_sites_e": {"Ta1": 1.1, "Ta2": 1.17, "Rh1": -1.11, "Rh2": -1.11, "Rh3": -0.88}, "mean_basin_volumes_Å3": {"Ta": 13.8, "Rh": 17.5, "In": 15.2}}, "structure": {"cell": {"a": 2.893, "c": 18.871}, "sites": [["Ta", "2g", 0, 0, 0.1001], ["Ta", "2g", 0, 0, 0.3005], ["Rh", "1c", 0.5, 0.5, 0], ["Rh", "2h", 0.5, 0.5, 0.2003], ["Rh", "2h", 0.5, 0.5, 0.3969], ["In", "1b", 0, 0, 0.5]], "relaxed_in": "r²SCAN", "starting_structure": "a calculated one from the Alexandria database"}, "ground_state": {"method": "r²SCAN", "program": "our DFT code", "energy_above_hull_meV_per_atom": 30, "magnetic_order": "none"}, "run_times": {"this_property": ["Our DFT code, r²SCAN single point with Bader charges (10 atoms, 576 k-points): 35 s on 4 vCPUs (AMD EPYC)."]}}